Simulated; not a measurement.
{"property": "hyperfine couplings of a paramagnetic defect, as ESR and ENDOR would see them", "host": "bixbyite In₂O₃", "formula": "In2O3", "defect": "Si on a site of In next to an interstitial O", "symbol": "Si_In–O_i", "charge": 0, "spin_S": "1/2", "lies_on": "site 2 of In's 2 kinds (6 O at a mean 2.19 Å in the crystal)", "method": "Every coupling is calculated by DFT, and not measured, in the plane-wave PAW program VASP 6.6.1 (a patched build), with the tensors as in Szász, Hornos, Marsman and Gali (Phys. Rev. B 88, 075202). Each is under its method's name: the screened hybrid HSE06; DD-PBE0, an unscreened hybrid with a share of 1/ε∞ = 0.232 of exact exchange (with ε∞ from r²SCAN in our DFT code); the meta-GGA r²SCAN; or the GGA PBEsol. With less exact exchange a trapped carrier tends to spread further. The cell has 160 sites, on r²SCAN's lattice from our DFT code, with the Γ point alone, a cutoff of 400 eV and the PAW files In_d, O and Si_GW. The starting structure and the spin came from an earlier search over sites, shapes and spins, in r²SCAN and HSE06 in our DFT code. HSE06 relaxed it at that spin, aiming at forces under 0.05 eV/Å. Each method was then made self-consistent at that one structure and spin, from HSE06's orbitals. The contact term includes VASP's perturbative term for the core's polarisation at O, which VASP finds with a GGA's potential in every method. It leaves out the frozen core's polarisation at In and Si. The calculation is scalar-relativistic, with no spin–orbit coupling, and so has no g shift and no orbital term. It has no vibrations either. Nuclear spins, moments and abundances are from EasySpin's table, after Stone (IAEA INDC(NDS)-0658 and 0650).", "lab_check": "For nuclei other than transition-metal guests' own, the method passed its check against 73 measured couplings of 45 centres: HSE06's median error in a coupling's size was 7%, with 65 within 30%. DD-PBE0's was 7%, r²SCAN's 10% and PBEsol's 19%. HSE06's median error in 16 measured quadrupole couplings' sizes was 8%, and 58 of 71 centres had the point group of their source's model. Signs weren't checked, and many of the measured values were read from abstracts or from others' tables. Another 8 measured centres have no finished calculation.", "known_error": "In tests in HSE06 on a few centres, the largest coupling of the atom with the most spin changed by up to 7% in a cell twice as large (5 centres, in SiC, AlN, Si₃N₄ and HfO₂), by up to 3% with a higher cutoff and finer grids (9 centres), and by under 1% when relaxed further (10). In the first two of those tests, weaker couplings changed by up to 11% and 6%. All of those were at the Γ point. For five more centres in smaller cells of InGaZnO₄, In₂O₃ and ZnO, three of them at a mean-value point, the higher cutoff and finer grids changed none by over 4%. In narrower gaps the spin reaches further, and the errors are larger: for Se⁺ in Si, in PBEsol, 512 sites on a mesh changed the nearest Si's coupling by about 20%, and a weaker one by over a factor of two. Each PAW file was tested on a few small radicals or free ions, against all-electron X2C in PySCF in the same functional, with the coupling's operator by our own code. Each isotope below has VASP's error in a for the worst test with s-like spin, and for the worst with pure p or d spin, whose a comes from polarisation alone, where there was such a test. Those errors are percentages of the all-electron HSE06 value, and a positive one lies on the side away from zero. With p or d spin, much of r²SCAN's and PBEsol's difference from HSE06 in a is this error in the core's treatment, so b and the atoms' spins compare the functionals more fairly. The field gradients weren't tested in that way. Quadrupole couplings of B, Zn, Ga, Ge and In may be somewhat off. Searching 61 defects again, with three times the random moves, found a lower state at 7 of their 183 stable charges (4%).", "definitions": "Couplings are for H = S·A·I, with the state's whole spin S, and include the sign of the isotope's magnetic moment. The isotropic part a is the contact term. The axial part b is half of the dipolar principal value of largest size, so an axial tensor has a + 2b along its axis and a − b across it. At g = 2, 28.0 MHz splits a line by 1 mT. Vzz is the electric field gradient's principal value of largest size, and η is |Vxx − Vyy|/|Vzz|. In the methods other than HSE06, b and Vzz are from the principal values whose axes lie nearest to HSE06's. An atom's spin is the net spin, in electrons, of all the space that is nearer to it than to any other atom, so a vacancy's is shared among its neighbours. The parts by angular momentum are those within its PAW sphere, which misses much of a diffuse orbital and can take in some of a neighbour's. Places are in Å from the defect's middle. They and the axes are in the Cartesian frame of the primitive cell below. A small v is a vacancy.", "notes": ["In the search this charge was never the lowest, at any Fermi level in the gap, so it would be seen only out of equilibrium, as after light or irradiation."], "structure_in_HSE06": {"in_words": "One Si lies 0.53 Å from a 6-fold site of In, with 4 O at 1.62 to 1.68 Å. One O lies between the sites, with 1 Si at 1.62 Å, 4 O at 2.09 to 2.64 Å and 2 In at 2.47 to 2.52 Å. Those two atoms are 1.62 Å apart.", "atoms_as_element_x_y_z_spin": ["Si -0.76 -1.00 1.10 0.01", "O -0.28 0.27 0.22 0.28", "O -1.74 -1.90 0.10 0.00", "O -1.79 -0.15 2.13 0.02", "O 0.13 -1.99 2.14 0.00", "O 1.04 0.74 -1.33 0.69", "In -0.65 1.95 -1.55 -0.01", "In 1.86 1.53 0.61 -0.01", "O 1.14 0.73 2.39 0.00", "O 1.03 -2.43 -0.40 0.00", "O 0.56 3.17 -0.17 0.00"]}, "spin_on_all_atoms_by_element": {"HSE06": {"In": -0.02, "O": 1.01, "Si": 0.01}, "DD-PBE0": {"In": -0.02, "O": 1.01, "Si": 0.01}, "r²SCAN": {"In": -0.02, "O": 1.01, "Si": 0.01}, "PBEsol": {"In": -0.01, "O": 1.0, "Si": 0.01}}, "isotopes": {"¹⁷O": {"I": "5/2", "γ/2π_MHz/T": -5.774, "Q_barn": -0.0256, "natural_abundance_percent": 0.038, "tests_on_radicals": {"with s-like spin": {"all_electron_a_in_HSE06_MHz": -275, "VASP's_error_percent": {"HSE06": 3, "r²SCAN": 15, "PBEsol": 6}}, "with pure p spin": {"all_electron_a_in_HSE06_MHz": -58.8, "VASP's_error_percent": {"HSE06": 5, "r²SCAN": 69, "PBEsol": 19}}, "VASP's_error_in_b_in_HSE06_percent": 2}}, "²⁹Si": {"I": "1/2", "γ/2π_MHz/T": -8.465, "natural_abundance_percent": 4.6832, "tests_on_radicals": {"with s-like spin": {"all_electron_a_in_HSE06_MHz": -416, "VASP's_error_percent": {"HSE06": 1, "r²SCAN": -5, "PBEsol": 2}}, "with pure p spin": {"all_electron_a_in_HSE06_MHz": -145, "VASP's_error_percent": {"HSE06": 3, "r²SCAN": -15, "PBEsol": 8}}, "VASP's_error_in_b_in_HSE06_percent": -1}}, "¹¹⁵In": {"I": "9/2", "γ/2π_MHz/T": 9.386, "Q_barn": 0.77, "natural_abundance_percent": 95.71, "tests_on_radicals": {"with s-like spin": {"all_electron_a_in_HSE06_MHz": 3007, "VASP's_error_percent": {"HSE06": -3, "r²SCAN": 0, "PBEsol": 1}}, "with pure p spin": {"all_electron_a_in_HSE06_MHz": -489, "VASP's_error_percent": {"HSE06": -3, "r²SCAN": 2, "PBEsol": -2}}, "VASP's_error_in_b_in_HSE06_percent": 0}}}, "about_the_shells": "No symmetry was imposed on the runs. The approximate point group has those of the crystal's operations that keep the nearby atoms within 0.07 Å (0.2 Å in a flexible network, if its bonds match), and the main spins and their couplings within 15%, in HSE06 or on a mesh if one was run. Spins and tensors are averaged over it, since the supercell and its k-point often have less symmetry than the defect. Where they split like nuclei by more than that, the group found is too low. A shell is the nuclei of one element that lie about as far from the defect's middle and whose principal values match within about 5% of the largest, by symmetry or by chance. Its values are their mean, and its place, neighbours and axis are those of one of them. Only the defect's own atoms, those with the most spin and the most strongly coupled are given, and none that lies nearly as close to the defect's image in the next cell. The values are for one frozen structure, whose spin can be gathered on fewer atoms than ESR finds. A real centre that hops or tunnels between like distortions shows their average, and one on another of the host's sites may differ.", "approximate_point_group": "C1", "shells": [{"nucleus": "¹⁷O", "count": 1, "role": "the defect's own and the one with the most spin in HSE06", "place_Å": "1.04 0.74 -1.33", "neighbours": "3 In at 2.07 to 2.25 Å and 1 O at 2.09 Å", "spin_on_each_atom": {"HSE06": 0.687, "DD-PBE0": 0.681, "r²SCAN": 0.649, "PBEsol": 0.583}, "spin_in_its_sphere_in_HSE06": {"s": 0.012, "p": 0.587}, "isotropic_a_MHz": {"HSE06": -59.7, "DD-PBE0": -57.3, "r²SCAN": -96.3, "PBEsol": -37.1}, "core's_part_of_a_in_HSE06_MHz": 96.5, "axial_b_MHz": {"HSE06": -110, "DD-PBE0": -110, "r²SCAN": -105, "PBEsol": -91.7}, "principal_values_in_HSE06_MHz": [-280, 50.6, 50.3], "axis_of_b_in_HSE06": "-0.60 -0.38 0.71", "quadrupole_coupling_eQVzz/h_MHz": {"HSE06": -8.49, "DD-PBE0": -8.39, "r²SCAN": -7.6, "PBEsol": -5.75}, "η_in_HSE06": 0.31}, {"nucleus": "¹⁷O", "count": 1, "role": "the defect's own", "place_Å": "-0.28 0.27 0.22", "from_the_nearest_atom_with_the_most_spin_Å": 2.09, "neighbours": "1 Si at 1.62 Å and 1 In at 2.47 Å", "spin_on_each_atom": {"HSE06": 0.276, "DD-PBE0": 0.279, "r²SCAN": 0.291, "PBEsol": 0.317}, "spin_in_its_sphere_in_HSE06": {"s": 0.018, "p": 0.242}, "isotropic_a_MHz": {"HSE06": -134, "DD-PBE0": -132, "r²SCAN": -140, "PBEsol": -111}, "core's_part_of_a_in_HSE06_MHz": 38.1, "axial_b_MHz": {"HSE06": -46.2, "DD-PBE0": -46.6, "r²SCAN": -48.3, "PBEsol": -50.4}, "principal_values_in_HSE06_MHz": [-226, -88.1, -87.3], "axis_of_b_in_HSE06": "-0.66 0.06 0.75", "quadrupole_coupling_eQVzz/h_MHz": {"HSE06": 4.48, "DD-PBE0": 4.49, "r²SCAN": 4.48, "PBEsol": 4.54}, "η_in_HSE06": 0.99}, {"nucleus": "²⁹Si", "count": 1, "role": "the defect's own", "place_Å": "-0.76 -1.00 1.10", "from_the_nearest_atom_with_the_most_spin_Å": 3.49, "neighbours": "4 O at 1.62 to 1.68 Å", "spin_on_each_atom": {"HSE06": 0.007, "DD-PBE0": 0.008, "r²SCAN": 0.007, "PBEsol": 0.009}, "spin_in_its_sphere_in_HSE06": {"s": 0.001, "p": 0.005, "d": 0.005}, "isotropic_a_MHz": {"HSE06": -8.01, "DD-PBE0": -8.47, "r²SCAN": -7.54, "PBEsol": -9.23}, "axial_b_MHz": {"HSE06": -3.62, "DD-PBE0": -3.65, "r²SCAN": -3.63, "PBEsol": -3.74}, "principal_values_in_HSE06_MHz": [-15.3, -4.7, -4.08], "axis_of_b_in_HSE06": "0.13 0.91 -0.38"}, {"nucleus": "¹¹⁵In", "count": 1, "place_Å": "2.04 -1.05 -1.63", "from_the_nearest_atom_with_the_most_spin_Å": 2.07, "neighbours": "6 O at 2.07 to 2.28 Å", "spin_on_each_atom": {"HSE06": -0.005, "DD-PBE0": -0.005, "r²SCAN": -0.005, "PBEsol": -0.004}, "spin_in_its_sphere_in_HSE06": {"s": -0.004, "p": -0.006}, "isotropic_a_MHz": {"HSE06": -101, "DD-PBE0": -98.7, "r²SCAN": -102, "PBEsol": -95.4}, "axial_b_MHz": {"HSE06": -2.47, "DD-PBE0": -2.39, "r²SCAN": -2.53, "PBEsol": -1.81}, "principal_values_in_HSE06_MHz": [-106, -98.9, -98.4], "axis_of_b_in_HSE06": "-0.58 0.81 0.01", "quadrupole_coupling_eQVzz/h_MHz": {"HSE06": 160, "DD-PBE0": 160, "r²SCAN": 154, "PBEsol": 157}, "η_in_HSE06": 0.89}, {"nucleus": "¹¹⁵In", "count": 1, "place_Å": "-0.65 1.95 -1.55", "from_the_nearest_atom_with_the_most_spin_Å": 2.09, "neighbours": "7 O at 2.09 to 2.47 Å", "spin_on_each_atom": {"HSE06": -0.006, "DD-PBE0": -0.006, "r²SCAN": -0.005, "PBEsol": -0.004}, "spin_in_its_sphere_in_HSE06": {"s": -0.004, "p": -0.005, "d": -0.001}, "isotropic_a_MHz": {"HSE06": -84.6, "DD-PBE0": -82.3, "r²SCAN": -77.9, "PBEsol": -73.4}, "axial_b_MHz": {"HSE06": -1.75, "DD-PBE0": -1.68, "r²SCAN": -1.71, "PBEsol": -1.08}, "principal_values_in_HSE06_MHz": [-88.2, -84.0, -81.8], "axis_of_b_in_HSE06": "0.74 -0.67 -0.02", "quadrupole_coupling_eQVzz/h_MHz": {"HSE06": 211, "DD-PBE0": 211, "r²SCAN": 206, "PBEsol": 209}, "η_in_HSE06": 0.46}, {"nucleus": "¹¹⁵In", "count": 1, "place_Å": "1.86 1.53 0.61", "from_the_nearest_atom_with_the_most_spin_Å": 2.25, "neighbours": "6 O at 2.09 to 2.29 Å", "spin_on_each_atom": {"HSE06": -0.006, "DD-PBE0": -0.006, "r²SCAN": -0.006, "PBEsol": -0.005}, "spin_in_its_sphere_in_HSE06": {"s": -0.003, "p": -0.004, "d": -0.001}, "isotropic_a_MHz": {"HSE06": -73.0, "DD-PBE0": -71.4, "r²SCAN": -68.7, "PBEsol": -71.1}, "axial_b_MHz": {"HSE06": -2.4, "DD-PBE0": -2.34, "r²SCAN": -2.22, "PBEsol": -1.72}, "principal_values_in_HSE06_MHz": [-77.8, -71.2, -70.0], "axis_of_b_in_HSE06": "0.51 0.51 0.69", "quadrupole_coupling_eQVzz/h_MHz": {"HSE06": -164, "DD-PBE0": -164, "r²SCAN": -157, "PBEsol": -158}, "η_in_HSE06": 0.4}, {"nucleus": "¹⁷O", "count": 1, "place_Å": "3.01 0.49 -3.00", "from_the_nearest_atom_with_the_most_spin_Å": 2.6, "neighbours": "4 In at 2.14 to 2.28 Å", "spin_on_each_atom": {"HSE06": 0.027, "DD-PBE0": 0.027, "r²SCAN": 0.034, "PBEsol": 0.041}, "spin_in_its_sphere_in_HSE06": {"s": 0.001, "p": 0.024}, "isotropic_a_MHz": {"HSE06": -8.52, "DD-PBE0": -8.4, "r²SCAN": -10.2, "PBEsol": -7.02}, "core's_part_of_a_in_HSE06_MHz": 4.07, "axial_b_MHz": {"HSE06": -5.2, "DD-PBE0": -5.24, "r²SCAN": -6.26, "PBEsol": -6.93}, "principal_values_in_HSE06_MHz": [-18.9, -3.42, -3.22], "axis_of_b_in_HSE06": "0.79 -0.14 -0.59", "quadrupole_coupling_eQVzz/h_MHz": {"HSE06": 2.06, "DD-PBE0": 2.06, "r²SCAN": 1.91, "PBEsol": 1.75}, "η_in_HSE06": 0.4}, {"nucleus": "¹⁷O", "count": 1, "place_Å": "-1.79 -0.15 2.13", "from_the_nearest_atom_with_the_most_spin_Å": 4.56, "neighbours": "1 Si at 1.68 Å and 3 In at 2.15 to 2.36 Å", "spin_on_each_atom": {"HSE06": 0.021, "DD-PBE0": 0.022, "r²SCAN": 0.027, "PBEsol": 0.034}, "spin_in_its_sphere_in_HSE06": {"s": 0.001, "p": 0.018}, "isotropic_a_MHz": {"HSE06": -9.13, "DD-PBE0": -9.18, "r²SCAN": -11.7, "PBEsol": -10.3}, "core's_part_of_a_in_HSE06_MHz": 3.1, "axial_b_MHz": {"HSE06": -3.96, "DD-PBE0": -4.01, "r²SCAN": -4.83, "PBEsol": -5.78}, "principal_values_in_HSE06_MHz": [-17.0, -5.21, -5.14], "axis_of_b_in_HSE06": "-0.56 -0.29 0.78", "quadrupole_coupling_eQVzz/h_MHz": {"HSE06": -2.22, "DD-PBE0": -2.21, "r²SCAN": -2.08, "PBEsol": -2.02}, "η_in_HSE06": 0.44}], "agreement_between_methods": {"about": "Each is against HSE06. The overlap is 1 − Σ|s − s′|/Σ(|s| + |s′|) over all atoms, and is 1 where their spins are the same. The counts and the mean are over the shells above that have a principal value of 5 MHz or more in HSE06, and the mean is of the changes' sizes, in the principal value whose axis lies nearest to that of HSE06's largest. DD-PBE0 has nearly HSE06's share of exact exchange in this host, so their agreement is little test.", "DD-PBE0": {"overlap_of_the_atoms'_spins": 1.0, "shells_with_the_same_sign_of_a": "8 of 8", "same_strongest_shell": true, "mean_change_in_the_largest_principal_value_percent": 2}, "r²SCAN": {"overlap_of_the_atoms'_spins": 0.96, "shells_with_the_same_sign_of_a": "8 of 8", "same_strongest_shell": true, "mean_change_in_the_largest_principal_value_percent": 10}, "PBEsol": {"overlap_of_the_atoms'_spins": 0.9, "shells_with_the_same_sign_of_a": "8 of 8", "same_strongest_shell": true, "mean_change_in_the_largest_principal_value_percent": 13}}, "host_crystal": {"space_group": "Ia-3", "primitive_cell_Å": ["5.0785 5.0785 5.0785", "5.0785 -5.0785 -5.0785", "-5.0785 5.0785 -5.0785"], "supercell_matrix": [[-1, 1, 0], [-1, -1, -2], [-1, -2, -1]], "nearest_image_Å": 14.4}, "run_times": ["a rough start in PBEsol or PBEsol+U, an HSE06 relaxation, and the couplings in HSE06 and then in the three other methods, in VASP (161 atoms): 5,147 s on 32 vCPUs (Intel Xeon)."]}